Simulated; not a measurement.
{"formula": "Zn2MoO4(SeO3)", "space_group": "P2_1", "property": "relaxed structure and ground state", "method": {"name": "LDA", "program": "dft", "in_general": "The crystal is relaxed with density functional theory in a plane-wave PAW code, using LDA, the local density approximation, with spin. DFT starts from a learned potential's guess (PET-MAD or PET-OMat) where that lies near the starting structure, and from the starting structure too where the guess goes far. A few collinear magnetic orders are tried wherever a moment survives, and the relaxation keeps the starting symmetry unless such an order lowers it. All this is at 0 K, for perfectly ordered crystals, without zero-point energy, spin–orbit coupling, a Hubbard U or long-range dispersion forces.", "caveats": ["Its PAW files were made for PBE, and in tests two programs' LDA formation energies typically differed by 0.01 eV per atom, and by 0.02 in oxides."]}, "values": {"volume_Å3_per_atom": 13.06, "density_g_per_cm3": 4.83, "formation_energy_eV_per_atom": -1.722, "band_gap_eV": 3.59, "least_direct_gap_eV": 3.59, "magnetic_order": "none"}, "structure": {"cell": {"a": 5.077, "b": 8.112, "c": 7.061, "beta": 98.81}, "sites": [["Zn", "2a", 0.0271, 0, 0.268], ["Zn", "2a", 0.4409, 0.1818, 0.9896], ["Mo", "2a", 0.4315, 0.6706, 0.4888], ["Se", "2a", 0.0353, 0.8831, 0.874], ["O", "2a", 0.1691, 0.3486, 0.9552], ["O", "2a", 0.2062, 0.6997, 0.8701], ["O", "2a", 0.2269, 0.5113, 0.5512], ["O", "2a", 0.2488, 0.854, 0.4554], ["O", "2a", 0.2612, 0.9791, 0.0458], ["O", "2a", 0.2866, 0.1948, 0.3283], ["O", "2a", 0.4736, 0.1174, 0.7322]], "relaxed_in": "LDA", "starting_structure": "a measured one from the Crystallography Open Database", "before_relaxation": {"space_group": "P2_1", "cell": {"a": 5.181, "b": 8.324, "c": 7.154, "beta": 98.41}, "sites": [["Zn", "2a", 0.0326, 0, 0.2727], ["Zn", "2a", 0.4387, 0.1808, 0.9939], ["Mo", "2a", 0.4259, 0.6681, 0.4849], ["Se", "2a", 0.0429, 0.8792, 0.8822], ["O", "2a", 0.1622, 0.3446, 0.9532], ["O", "2a", 0.2018, 0.6987, 0.8757], ["O", "2a", 0.2207, 0.5145, 0.5447], ["O", "2a", 0.2507, 0.8475, 0.4551], ["O", "2a", 0.2667, 0.9731, 0.0444], ["O", "2a", 0.304, 0.1872, 0.3297], ["O", "2a", 0.4735, 0.1173, 0.7305]]}}, "measured": ["Measured at 293 K: a = 5.181 Å, b = 8.324 Å, c = 7.154 Å and β = 98.41° (Nguyen et al., Inorganic Chemistry, 2011; COD 4325286). The relaxed volume is 5.8% smaller. In the measured cell, the relaxed fractional coordinates put every atom within 0.10 Å of its measured place."], "notes_on_the_results": {"notes": ["Relaxed Zn₂MoO₄(SeO₃): space group P2_1, 22 atoms in the primitive cell, 13.06 Å³ per atom, 4.83 g/cm³", "Neighbours: Zn1 has 6 O at 1.95 to 2.15 Å. Zn2 has 5 O (3 at 1.92, 1 at 1.95 and 1 at 2.63 Å) [1 more O at 2.88 Å]. Mo has 4 O (1 at 1.75, 2 at 1.76 and 1 at 1.79 Å) [MoO₄ tetrahedron]. Se has 3 O (2 at 1.72 and 1 at 1.73 Å) [SeO₃ trigonal pyramid]. O1 and O5 have 1 Se at 1.72 to 1.73 Å and 2 Zn at 1.92 to 2.12 Å. O2 has 1 Se at 1.72 Å and 2 Zn at 1.92 and 2.15 Å. O3, O4 and O7 have 1 Mo at 1.75 to 1.76 Å and 1 Zn at 1.92 to 1.99 Å (Mo–O–Zn 132 to 148°). O6 has 1 Mo at 1.79 Å and 2 Zn at 2.06 and 2.63 Å. The shortest Zn–Mo distance is 3.31 Å and Zn–Zn 3.42 Å.", "Formation energy: −1.722 eV per atom, from hcp Zn (space group P6_3/mmc), bcc Mo (space group Im-3m), trigonal Se (space group P3_121) and O₂ molecules.", "Magnetism: no moments survive from a start with parallel spins.", "Band gap (LDA): 3.59 eV, direct, at Γ. The valence bands are as high at a point near k = (0, 0.2, 0), to within 0.01 eV. Here k is in the reciprocal axes of the conventional cell."]}, "run_times": {"this_calculation": ["The learned potential PET-MAD, first guess at the structure, which DFT may not use (22 atoms): 18 s on 4 vCPUs (AMD EPYC).", "LDA single point, 2 runs (22 atoms): 26 s (36 k-points, spin-polarised) and 26 s (144 k-points) on 4 vCPUs (AMD EPYC).", "LDA relaxation (22 atoms, 36 k-points, 7 steps): 23 s on 16 vCPUs (Intel Xeon).", "LDA single point with band energies (22 atoms, 36 k-points, bands at 112 k-points): 38 s on 16 vCPUs (AMD EPYC).", "LDA single point with band energies (22 atoms, 36 k-points, bands at 19 k-points): 21 s on 4 vCPUs (AMD EPYC).", "Together these used 22 vCPU-minutes."]}}